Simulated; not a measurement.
{"formula": "MgZrN2", "space_group": "Pnma", "property": "band gap", "method": {"name": "HSE06, without phonons or spin–orbit coupling, but for the values that name the coupling", "program": "dft", "known_error": "In our tests on 150 semiconductors to which it gave 1 to 4 eV, HSE06 missed the measured gap by 0.3 eV on average, and was up to about 1 eV too narrow in ionic ones."}, "notes": ["HSE06's band edges were sought on its k-mesh, at points where the ground state's bands lie at or near their edges, and where its own levels pointed to a narrower gap. So a place that symmetry doesn't fix is usually taken from those bands, and is only rough.", "Coordinates of k are in the reciprocal axes of the conventional cell."], "caution": "The crystal's structure or ground state is in some doubt; see the notes after the results.", "structure": {"cell": {"a": 6.426, "b": 4.468, "c": 7.4}, "sites": [["Mg", "4c", 0.0786, 0.25, 0.119], ["Zr", "4c", 0.0893, 0.25, 0.6308], ["N", "4c", 0.4172, 0.25, 0.6302], ["N", "4c", 0.4194, 0.25, 0.1154]], "relaxed_in": "r²SCAN", "starting_structure": "a calculated one from the Materials Project"}, "values": {"band_gap_eV": 2.42, "gap_type": "indirect", "valence_top_at": "Γ", "conduction_bottom_at": "near k = (0, 0, 0.24)", "least_direct_gap_eV": 2.49, "least_direct_gap_at": "near k = (0, 0, 0.1)", "band_gap_with_spin_orbit_eV": 2.42}, "ground_state": {"method": "r²SCAN", "program": "dft", "energy_above_hull_meV_per_atom": 41, "band_gap_eV": 1.79, "magnetic_order": "none"}, "notes_on_the_results": {"notes": ["At their nearest, the two edges' k-points lie 0.20 Å⁻¹ apart.", "Spin–orbit coupling doesn't change the gap in r²SCAN on this structure, and so is taken not to change HSE06's.", "The remaining notes are on the crystal's structure and ground state.", "The crystal lies 41 meV per atom above another structure of this formula, one from the Materials Project in space group I4_1/amd."]}, "run_times": {"this_property": ["HSE06 single point with band energies (16 atoms, 54 k-points, bands at 4 k-points): 22 s on 16 vCPUs (AMD EPYC).", "r²SCAN+SOC single point with band energies (16 atoms, 54 k-points, with a search for the band edges over many further k-points): 10 s on 16 vCPUs (Intel Xeon).", "Together these used 8.5 vCPU-minutes.", "Of these, the runs added for a study of the band edges with spin–orbit coupling (methods run: r²SCAN+SOC) used 2.7 vCPU-minutes.", "A calculation may also rest on runs that weren't added for it."]}}